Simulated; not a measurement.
{"formula": "K3CaCe2S6", "space_group": "C2/m", "property": "altermagnetism and spin splitting", "method": {"name": "r²SCAN+rVV10", "program": "dft", "known_error": "Its classing of a given order agreed with a second analysis for all 137 antiferromagnets in our tests, so it is as sure as the calculated order and structure."}, "notes": ["The remaining notes are on the crystal's structure and ground state.", "r²SCAN leaves the 4f electron of trivalent Ce at the Fermi level, which can make an insulator a metal. A partly filled 4f shell has several states in r²SCAN, and a calculation can end in one that is up to 0.1 eV per atom above the lowest.", "r²SCAN+rVV10 can give a metal moments that are too large, or that the real one lacks, and can choose the wrong order."], "caution": "The crystal's structure or ground state is in some doubt; see the notes after the results.", "structure": {"cell": {"a": 7.174, "b": 12.417, "c": 7.617, "beta": 108.27}, "sites": [["K", "2a", 0, 0, 0], ["K", "4g", 0, 0.3364, 0], ["Ca", "2d", 0, 0.5, 0.5], ["Ce", "4h", 0, 0.1671, 0.5], ["S", "4i", 0.2277, 0, 0.706], ["S", "8j", 0.2395, 0.3292, 0.7067]], "relaxed_in": "r²SCAN+rVV10", "starting_structure": "a calculated one from the Alexandria database"}, "values": {"is_altermagnet": false, "largest_spin_moment_within_a_sphere_μB": 0.56}, "ground_state": {"method": "r²SCAN+rVV10", "program": "dft", "energy_above_hull_meV_per_atom": 0, "magnetic_order": "antiferromagnetic", "kind_of_order_is_decided_in_this_method": false}, "notes_on_the_results": {"notes": ["In the calculated order, spins are opposed in 1/3 of the Ce–Ce pairs at 4.14 Å. The real crystal's pattern can be another.", "It isn't an altermagnet, since a translation takes one spin's atoms to the other's, which makes the two spins' bands the same at every k-point. None of the orders that were searched is one.", "The remaining notes are on the crystal's structure and ground state.", "The magnetic order is undecided, since the states that were compared may fill their orbitals differently.", "The ground state's Fermi level lies less than 0.1 eV above a gap of about 1.3 eV, with 2 electrons between them for every 24 atoms, and less than 0.1 eV below a gap of about 0.6 eV, with 2 holes between them for every 24 atoms."]}}